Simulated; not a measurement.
{"material": "amorphous In₅₆Sn₃₆Ge₈ oxide", "family": "amorphous oxide semiconductors", "design": {"base": "In", "second": "Sn", "second_percent": 36, "third": "Ge", "third_percent": 8, "fourth": null, "fourth_percent": 0}, "nominal_atomic_percent": {"Ge": 2.94, "In": 20.59, "O": 63.24, "Sn": 13.24}, "method": "One cell of this glass, which learned potentials quenched from the melt and DFT then relaxed. One cell's values scatter about the glass's. Springs kept the hot anions from pairing. So fast a quench leaves more disorder than a real glass has, and the composition may really crystallise or unmix. VASP then calculated the cells in r²SCAN+rVV10 at one k-point, without spin. A cell counts as relaxed if no force is over 0.15 eV/Å. A learned potential proposes how the ions follow a strain or a field, and directions in which it slides are pinned. That can leave one cell's modulus a fifth too high. The moduli are Voigt's averages, an upper bound. Neighbours are counted within 1.32 times the cation's usual distance to its three nearest anions, and their means are over the cations. The mean bond length averages each kind of bond's median. The formation energy is from the elements' crystals and molecules, whose runs had their own cutoff and k-meshes, with no correction. The electrons' responses are plain r²SCAN's. ε∞ is from our DFT code, by perturbation theory on a 3×3×3 mesh, with the cells as VASP had relaxed them. The ions' part of κ is VASP's, with Born charges from a finite field at one k-point. The spectrum is VASP's, of independent electrons on a 3×3×3 mesh, with the empty bands raised by HSE06's shift. Tauc's line is fitted where α is 30,000 to 200,000 per cm, and no gap is given where it ends well below the cells' lowest transitions. The index is at 633 nm, from our DFT code's ε∞, with that spectrum's dispersion.", "check_against_measurements": {"summary": "Against measurements on dense films and bulk glasses of oxides and oxynitrides, this method's mean error, and its root-mean-square error in a change, were: density 1% low and 5% (45 cases); Young's modulus 18% low and 21% (29 cases); index 1% high and 3% (34 cases); dielectric constant κ 3% low and 37% (76 cases); Tauc gap 13% low and 23% (31 cases, and 1 with no value). Over amorphous materials of all sorts, they were 1% high and 2% for 50 bond lengths, and 1% high and 13% for 53 coordination numbers. No formation energy or thermal conductivity was compared. Those cases had ε∞ from VASP's finite field at one k-point, so the index and κ with our DFT code's ε∞ haven't been compared with measurements.", "properties": {"density": {"bar": "met", "least_change_taken_as_resolved": "12%"}, "Young's modulus": {"bar": "missed, with an error in a change of 21% (23% among films), against a bar of 11% and 64% for predicting no change", "least_change_taken_as_resolved": "26%"}, "refractive index": {"bar": "missed, with an error in a change of 4.1% among films, against a bar of 3.5% and 19% for predicting no change", "least_change_taken_as_resolved": "7%"}, "dielectric constant κ": {"bar": "missed, with an error in a change of 37% (45% among films), against a bar of 15% and 90% for predicting no change", "least_change_taken_as_resolved": "57%"}, "mean bond length": {"bar": "missed, with an error in a change of 2.7% among films, against a bar of 2% and 22% for predicting no change", "least_change_taken_as_resolved": "4%"}, "mean coordination number": {"bar": "missed, with an error in a change of 13% (15% among films), against a bar of 10% and 69% for predicting no change", "least_change_taken_as_resolved": "17%"}}}, "atoms_in_the_cell": {"Ge": 3, "In": 20, "O": 62, "Sn": 13}, "density_g_per_cm3": 6.602, "youngs_modulus_gpa": 118.093, "mean_coordination": 5.611, "mean_bond_length_angstrom": 2.106, "formation_energy_ev_per_atom": -1.769, "static_dielectric_constant": 14.377, "refractive_index": 2.147, "bulk_modulus_gpa": 118.636, "shear_modulus_gpa": 44.259, "electronic_dielectric_constant": 4.346, "hse06_gap_between_levels_at_gamma_ev": 2.238, "failures": [], "structure_from_the_learned_potential": {"cubic_cell_side_angstrom": 10.841, "positions_angstrom": {"Ge": [[9.717, 3.629, 2.174], [6.82, 0.597, 1.857], [0.01, 5.958, 4.059]], "In": [[2.701, 4.013, 4.518], [3.953, 0.509, 0.727], [2.113, 7.453, 6.408], [3.429, 8.078, 9.298], [1.183, 9.832, 0.281], [4.993, 3.324, 2.595], [9.413, 3.493, 8.253], [5.292, 3.788, 7.304], [7.708, 2.862, 4.652], [1.131, 5.709, 9.423], [6.914, 5.742, 1.933], [1.801, 3.293, 7.382], [4.714, 0.528, 8.495], [7.012, 2.981, 10.584], [4.981, 0.758, 4.919], [9.852, 7.624, 1.145], [7.59, 0.503, 7.149], [5.809, 8.45, 6.608], [7.608, 8.571, 3.565], [9.279, 0.648, 10.044]], "O": [[8.327, 6.857, 8.146], [3.451, 4.143, 6.469], [3.095, 2.544, 0.829], [6.576, 1.302, 3.492], [8.243, 1.796, 8.607], [0.606, 0.563, 3.786], [2.638, 5.439, 0.12], [1.06, 3.022, 5.337], [10.719, 0.694, 0.871], [3.488, 10.112, 4.401], [8.594, 9.083, 10.421], [5.538, 1.763, 1.189], [8.854, 1.361, 5.648], [6.196, 2.228, 6.173], [4.801, 5.124, 9.042], [7.337, 7.628, 5.501], [5.553, 4.361, 0.779], [6.718, 10.674, 9.185], [6.329, 5.6, 7.014], [9.25, 2.131, 3.056], [5.86, 7.361, 2.835], [2.909, 8.039, 2.829], [5.579, 7.95, 8.657], [7.657, 4.398, 9.244], [6.652, 7.076, 0.009], [1.492, 5.762, 4.964], [0.284, 1.783, 7.606], [8.118, 10.181, 2.125], [10.81, 10.027, 9.277], [5.61, 10.547, 6.763], [0.518, 3.578, 1.593], [4.136, 7.57, 5.678], [10.474, 7.035, 10.134], [4.327, 9.895, 10.03], [6.005, 9.608, 4.428], [6.615, 4.293, 3.541], [3.891, 2.34, 4.002], [7.931, 1.372, 0.653], [8.766, 9.519, 7.244], [9.72, 6.859, 5.095], [2.176, 7.964, 0.172], [5.782, 10.045, 1.293], [8.65, 4.107, 6.231], [10.233, 2.627, 10.047], [5.136, 2.52, 9.256], [2.434, 10.59, 1.792], [3.046, 1.285, 7.441], [1.047, 8.398, 4.773], [8.391, 4.25, 1.205], [2.105, 3.543, 9.454], [0.082, 7.834, 7.332], [2.041, 0.66, 10.014], [0.499, 6.463, 2.382], [2.643, 9.283, 7.778], [9.822, 4.589, 3.676], [8.497, 7.039, 2.462], [9.261, 9.726, 4.282], [2.564, 6.55, 8.214], [0.193, 4.717, 7.891], [0.082, 9.227, 2.067], [0.539, 10.477, 6.289], [3.444, 5.024, 2.831]], "Sn": [[4.541, 8.366, 3.887], [2.439, 6.442, 1.777], [9.837, 0.167, 2.654], [10.166, 8.893, 5.801], [10.819, 1.427, 5.565], [1.134, 2.349, 0.109], [1.77, 9.735, 3.465], [6.441, 9.112, 10.387], [3.922, 3.925, 10.371], [1.504, 0.082, 8.033], [6.58, 6.096, 9.048], [8.179, 6.01, 6.253], [9.6, 8.338, 8.775]]}}, "structure_relaxed_by_dft": {"cubic_cell_side_angstrom": 10.83, "positions_angstrom": {"Ge": [[9.706, 3.624, 2.174], [6.814, 0.596, 1.862], [0.005, 5.957, 4.051]], "In": [[2.696, 4.01, 4.508], [3.949, 0.505, 0.728], [2.117, 7.433, 6.39], [3.433, 8.052, 9.285], [1.191, 9.816, 0.279], [4.979, 3.322, 2.582], [9.403, 3.487, 8.24], [5.28, 3.787, 7.286], [7.696, 2.863, 4.648], [1.12, 5.701, 9.402], [6.912, 5.732, 1.93], [1.794, 3.291, 7.369], [4.697, 0.523, 8.487], [7.007, 2.964, 10.554], [4.969, 0.759, 4.921], [9.826, 7.625, 1.144], [7.575, 0.507, 7.152], [5.8, 8.436, 6.609], [7.6, 8.562, 3.561], [9.274, 0.651, 10.033]], "O": [[8.316, 6.859, 8.131], [3.446, 4.146, 6.454], [3.096, 2.543, 0.838], [6.565, 1.308, 3.494], [8.218, 1.806, 8.615], [0.608, 0.565, 3.783], [2.631, 5.432, 0.112], [1.063, 3.01, 5.326], [10.718, 0.697, 0.868], [3.483, 10.111, 4.399], [8.587, 9.068, 10.417], [5.534, 1.758, 1.184], [8.837, 1.369, 5.662], [6.185, 2.221, 6.168], [4.796, 5.13, 9.032], [7.328, 7.628, 5.496], [5.553, 4.36, 0.769], [6.713, 10.668, 9.19], [6.317, 5.598, 7.004], [9.238, 2.121, 3.06], [5.849, 7.342, 2.824], [2.902, 8.03, 2.824], [5.581, 7.944, 8.657], [7.663, 4.405, 9.241], [6.644, 7.067, 0.022], [1.494, 5.752, 4.954], [0.273, 1.775, 7.603], [8.113, 10.156, 2.112], [10.8, 10.017, 9.268], [5.601, 10.531, 6.765], [0.529, 3.574, 1.604], [4.132, 7.569, 5.664], [10.464, 7.026, 10.125], [4.325, 9.878, 10.026], [6.0, 9.613, 4.412], [6.601, 4.293, 3.541], [3.885, 2.335, 4.002], [7.933, 1.365, 0.656], [8.764, 9.519, 7.244], [9.707, 6.855, 5.098], [2.188, 7.956, 0.174], [5.77, 10.022, 1.307], [8.628, 4.098, 6.23], [10.228, 2.636, 10.038], [5.127, 2.517, 9.239], [2.431, 10.582, 1.793], [3.039, 1.286, 7.418], [1.041, 8.382, 4.762], [8.383, 4.242, 1.195], [2.11, 3.53, 9.437], [0.094, 7.827, 7.33], [2.051, 0.661, 9.998], [0.492, 6.453, 2.369], [2.646, 9.271, 7.775], [9.797, 4.585, 3.678], [8.494, 7.019, 2.476], [9.247, 9.727, 4.283], [2.56, 6.533, 8.197], [0.188, 4.713, 7.865], [0.084, 9.216, 2.064], [0.549, 10.464, 6.273], [3.438, 5.015, 2.819]], "Sn": [[4.54, 8.364, 3.872], [2.432, 6.432, 1.771], [9.83, 0.165, 2.643], [10.155, 8.88, 5.795], [10.798, 1.423, 5.558], [1.14, 2.354, 0.112], [1.77, 9.728, 3.467], [6.438, 9.104, 10.388], [3.92, 3.922, 10.355], [1.503, 0.08, 8.02], [6.577, 6.089, 9.043], [8.163, 6.003, 6.244], [9.595, 8.328, 8.765]]}}, "run_times": ["r²SCAN response to a field in our DFT code, 4 runs (98 atoms): 26 to 34 s each on one H100."]}